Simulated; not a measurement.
{"formula": "EuBi3O4Cl4", "space_group": "Pmm2", "property": "band gap", "method": {"name": "HSE06, without phonons or spin–orbit coupling", "program": "dft", "known_error": "We have no test on trivalent europium, whose empty 4f level may set the gap, and in our tests on three chalcogenides of divalent europium, whose gaps start from 4f levels, HSE06 was 1 to 1.5 eV narrower than the measured gap."}, "notes": ["Spin–orbit coupling, which is left out, splits a partly filled f shell, and may change this gap markedly.", "The remaining notes are on the crystal's structure and ground state.", "r²SCAN puts Eu's filled 4f levels too high, which narrows the gap of a compound of divalent Eu or closes it, and its volume can be 5% too small. It also binds trivalent Eu too weakly, by about 0.6 eV for each Eu atom beyond its usual error, in our test against measurement.", "r²SCAN+rVV10 can choose the wrong magnetic order, or give one to a crystal that really has none."], "caution": "The crystal's structure or ground state is in some doubt; see the notes after the results.", "values": {"band_gap_eV": 2.03, "gap_type": "direct", "valence_top_at": "Γ", "conduction_bottom_at": "Γ", "least_direct_gap_eV": 2.03, "band_gap_with_spin_orbit_eV": null}, "structure": {"cell": {"a": 3.882, "b": 7.794, "c": 7.277}, "sites": [["Eu", "1a", 0, 0, 0], ["Bi", "1b", 0, 0.5, 0.0176], ["Bi", "2h", 0.5, 0.2467, 0.3512], ["O", "1c", 0.5, 0, 0.1848], ["O", "1d", 0.5, 0.5, 0.1808], ["O", "2g", 0, 0.2537, 0.1818], ["Cl", "1a", 0, 0, 0.5454], ["Cl", "1b", 0, 0.5, 0.5403], ["Cl", "2h", 0.5, 0.2338, 0.8342]], "relaxed_in": "r²SCAN+rVV10", "starting_structure": "a calculated one, made by putting other elements into a structure from the Materials Project or the Crystallography Open Database and relaxing it with the learned potential PET-OMat"}, "ground_state": {"method": "r²SCAN+rVV10", "program": "dft", "energy_above_hull_meV_per_atom": 0, "band_gap_eV": 0.15, "band_gap_with_spin_orbit_eV": 0.13, "magnetic_order": "ferromagnetic", "kind_of_order_is_decided_in_this_method": false}, "notes_on_the_results": {"notes": ["Both edges belong to the majority spin.", "HSE06 with spin–orbit coupling isn't set up here for magnets. The change that the coupling makes in r²SCAN+rVV10 would leave a gap of 2.01 eV, but what it does to this partly filled shell there needn't hold in HSE06.", "The remaining notes are on the crystal's structure and ground state.", "The crystal's strongest bonds, judged by their lengths, formed layers before its relaxation, and now form a three-dimensional network.", "Its Eu has a moment of about 6 μB, which marks it as trivalent, or nearly so. The real trivalent ion has no moment in its ground state, since its orbital moment, which is left out here, cancels its spin. r²SCAN+rVV10 also puts its one empty majority-spin 4f level at or just above the Fermi level, which closes any real gap or makes it far too narrow.", "The magnetic order is undecided, since the lowest states are too close to rank with confidence.", "The gap depends on the order: in r²SCAN+rVV10 and on the same k-points, another state, with opposed spins and no net moment, has a gap that is 0.05 eV wider."]}, "run_times": {"this_property": ["HSE06 single point (12 atoms, 32 k-points, spin-polarised): 20 s on 16 vCPUs (AMD EPYC)."]}}